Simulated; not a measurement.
{"formula": "CsRb2PdF5", "space_group": "P4/mbm", "property": "dielectric response", "method": {"name": "r²SCAN perturbation theory, at 0 K", "program": "dft", "known_error": "In our tests against measurements, in r²SCAN, electronic permittivities under 5, in transition metals' compounds, were typically 10% off (4 crystals), and static ones under 20 were 4% off (85, mostly measured at room temperature)."}, "notes": ["The indices and the reflectance, at normal incidence, hold well below the gap and above the vibrations, and the polarisability is by Clausius and Mossotti's relation. A single permittivity is a mean over directions, and the single index and the reflectance follow from the mean electronic permittivity. The principal indices are listed lowest first, and the birefringence is their spread.", "Tensors have x along a and y in the plane of a and b, and a Born tensor is that of the atom at its site's listed position, with a row for each direction of the field. An element's sites are numbered in the structure's order.", "The listed frequencies are harmonic, at Γ and transverse, with each degenerate set given once. Stability away from Γ wasn't calculated.", "The remaining notes are on the crystal's structure and ground state.", "In our tests on compounds of Rh, Ir, Pd, Pt or Au with oxygen or a halogen, the gap in r²SCAN was typically 30 to 50% narrower than HSE06's, which may itself be too wide."], "values": {"static_permittivity": 8.76, "electronic_permittivity": 2.38, "ionic_permittivity": 6.39, "refractive_index": 1.54, "principal_refractive_indices": [1.535, 1.535, 1.553], "birefringence": 0.018, "reflectance_below_the_gap": 0.045, "electronic_polarisability_Å3_per_formula_unit": 13.7, "static_permittivity_tensor": [[5.84, 0, 0], [0, 5.84, 0], [0, 0, 14.6]], "electronic_permittivity_tensor": [[2.36, 0, 0], [0, 2.36, 0], [0, 0, 2.41]], "born_charges_e": [{"site": "Cs", "mean": 1.3, "tensor": [[1.32, -0.05, 0], [0.05, 1.32, 0], [0, 0, 1.27]]}, {"site": "Rb", "mean": 1.28, "tensor": [[1.27, 0.03, 0], [0.03, 1.27, 0], [0, 0, 1.31]]}, {"site": "Pd", "mean": 1.46, "tensor": [[1.11, -1.03, 0], [-1.03, 1.11, 0], [0, 0, 2.15]]}, {"site": "F1", "mean": -1.25, "tensor": [[-1.23, 0.06, 0], [-0.06, -1.23, 0], [0, 0, -1.28]]}, {"site": "F2", "mean": -1.02, "tensor": [[-0.93, -0.24, 0.35], [-0.24, -0.93, 0.35], [0.35, 0.35, -1.19]]}], "infrared_active_frequencies_cm-1": [42, 51, 59, 79, 85, 88, 108, 120, 178, 196, 233, 241, 247, 527, 536], "permittivity_that_each_adds": [3.08, 0.04, 0.43, 0.26, 0.19, 0.24, 0.58, 0.61, 0.53, 0.12, 0.05, 0.02, 0.03, 0.11, 0.1], "other_optical_frequencies_cm-1": [38, 71, 77, 77, 80, 86, 89, 95, 103, 107, 108, 123, 131, 183, 188, 226, 229, 241, 473, 522, 523, 526], "highest_polar_longitudinal_frequency_cm-1": 564}, "structure": {"cell": {"a": 7.552, "c": 6.399}, "sites": [["Cs", "2a", 0, 0, 0], ["Rb", "4h", 0.1749, 0.6749, 0.5], ["Pd", "2d", 0, 0.5, 0], ["F", "2b", 0, 0, 0.5], ["F", "8k", 0.3697, 0.8697, 0.2163]], "relaxed_in": "r²SCAN", "starting_structure": "a calculated one from the Materials Project"}, "ground_state": {"method": "r²SCAN", "program": "dft", "energy_above_hull_meV_per_atom": 0, "magnetic_order": "none"}, "notes_on_the_results": {"notes": ["Of the 6.39 that the ions add to the mean permittivity, 3.08 comes from the vibration at 42 cm⁻¹ (kinetic energy 62% Cs and 27% F), 0.61 from that at 120 cm⁻¹ (62% Rb, 18% Pd and 18% F) and 0.58 from that at 108 cm⁻¹ (70% Rb, 16% Pd and 10% F). The polar vibrations' mean frequency, weighted by what each adds and taken over inverse squares, is 55 cm⁻¹.", "The lowest optical vibration's kinetic energy is 90% Cs and 10% F, and the highest one's 73% F and 27% Pd.", "The structure's symmetry forbids piezoelectricity."]}, "run_times": {"this_property": ["r²SCAN DFPT Γ-point phonons, permittivity and Born charges with their ground state (18 atoms, 48 k-points, further k-points of its own for the field's response): 62 s on 16 vCPUs (AMD EPYC)."]}}